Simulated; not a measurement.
{"material": "amorphous SiO₂/largely crystalline HfO₂ with an oxide layer of Ag", "family": "dipole layers between amorphous silica and largely crystalline hafnia", "design": {"dopant": "Ag", "codopant": null, "share": 50}, "added_cations_1e14_per_cm2": {"Ag": 7.26}, "method": "Learned potentials made this structure. NEP89 quenched the two films, and PET-MAD relaxed them, and then, with every mass set to 25 u, melted the middle of the stack at 5000 K, held it at 3200 K for 4.5 ps, cooled it to 1400 K in 9 ps and then to 100 K, and relaxed it. r²SCAN at 500 eV (PAW, Γ point, dipole correction) then relaxed it for up to 12 steps, towards 0.12 eV/Å. Atoms tagged 0 stayed where the potentials put them, and those tagged 2 moved as one body. The undoped stacks' and crystalline oxides' values were calculated beforehand in the DFT code, with the same PAW files. A threshold shift is the vacuum step of a blank, which is the same stack with a layer of HfO₂, less this stack's.", "check_against_measurements": "This method missed its check: for six elements, differences between mean shifts were 0.32 V off, where 0.25 was allowed and predicting no change gives 0.44. That supports a large change's direction, and not its size. The other quantities are unchecked. No measured shift was compared for Ag.", "limits": "There is no silicon channel, gate metal or fixed charge, and the layer was put at the interface by hand. The potentials have no explicit long-range electrostatics. PET-MAD's energies favour large dipoles more than r²SCAN's do, so it probably exaggerates differences between layers. The slab's free faces can set its gap. The melt's height is fixed by an assumed volume for each oxide, which the added thickness mostly repeats.", "note": "This is one small glass. Its step scatters from glass to glass by 0.6 to 1.2 V, depending on the layer, so only the mean of many is a prediction. A state's shares are as the DFT code divides it among the atoms, and another division would give other shares.", "zero_of_the_shifts": "The blank only adds HfO₂ to HfO₂, which should shift nothing, yet its vacuum step lies 0.26 ± 0.05 V from that of the stack with no layer, for an unknown cause. So the zero of these shifts is unsure by about that much, and those from the blank were mostly more negative than the measured ones.", "threshold_shift_of_all_cells_V": {"mean": -0.943, "standard_error": 0.082, "cells": 121, "mean_from_the_stack_with_no_layer": -0.669}, "r2SCAN": {"vacuum_step_hafnia_less_silica_eV": -0.918, "slab_gap_eV": 1.951, "highest_filled_state_shares": {"O": 0.44, "Si": 0.01, "Hf": 0.02, "Ag": 0.53}, "lowest_empty_state_shares": {"O": 0.38, "Si": 0.03, "Hf": 0.03, "Ag": 0.56}, "threshold_shift_V": -0.675, "largest_force_left_eV_per_angstrom": 0.145, "dopants": {"Ag": {"effective_coordination_number": 2.62, "oxygen_bond_angstrom": 2.254, "share_of_its_oxygens_on_Si": 0.56, "share_of_its_oxygens_on_Hf": 0.56}}, "Si_O_Si_bridges": 44, "oxygens_on_one_Si": 8, "O_O_bonds": 0}, "structure_from_the_learned_potentials": {"cell_angstrom": [10.5, 10.5, 29.0], "elements": "O O O Si O O Si O O Si Si Si O O Si Si O Si O Si O Si Si Si O O Si O Si O O O Si Si O O Si O O Si O O Si O O O O O O O O O O Si O Si Si O O Si O O O O O O O O Si O O O O O O O Hf Hf Hf Hf Hf Hf O Hf O Hf O O O O Hf O Hf O O O Hf O O Hf O O O O O O Hf Hf O O O O Hf Hf O O O O O O O O O O Hf O O O O O Hf Hf Hf Hf O Hf O Hf O O O O O Hf Ag Ag O Ag O Ag Ag Ag O Ag Ag O", "tags": "100100001000001110111101111100100010100001000010111100110001100001110101211222212111111212221122221122111111212121212111212221212211222212121221111111111111", "positions_angstrom": [[3.351, 1.484, 12.681], [1.394, 6.51, 7.754], [8.62, 4.161, 5.497], [0.496, 6.786, 11.389], [8.257, 10.079, 9.036], [5.277, 7.773, 5.968], [3.845, 8.242, 6.536], [9.301, 0.424, 6.935], [5.333, 8.163, 10.562], [4.896, 7.31, 9.247], [1.675, 0.043, 9.122], [8.517, 4.153, 8.624], [9.757, 8.275, 7.668], [2.667, 0.768, 8.085], [8.356, 10.261, 10.682], [7.01, 2.605, 11.388], [5.65, 2.568, 12.299], [6.628, 7.547, 6.822], [4.147, 6.012, 9.951], [2.265, 1.18, 13.853], [4.144, 1.858, 10.229], [7.702, 3.417, 16.394], [4.367, 3.67, 6.539], [6.412, 8.005, 11.805], [9.88, 10.267, 11.244], [9.742, 5.923, 12.014], [8.278, 5.384, 11.48], [0.795, 8.234, 12.118], [2.022, 5.938, 6.371], [6.277, 7.185, 8.389], [7.626, 9.026, 11.386], [3.202, 4.806, 6.405], [3.911, 0.792, 7.074], [8.727, 9.536, 7.586], [6.488, 2.827, 9.852], [3.847, 7.892, 8.14], [0.829, 9.84, 11.807], [3.892, 2.138, 6.116], [4.679, 3.568, 8.129], [0.535, 7.675, 8.474], [0.061, 2.708, 6.665], [7.876, 3.855, 12.0], [7.195, 4.681, 6.167], [7.486, 8.92, 6.754], [1.434, 8.998, 8.718], [0.747, 5.16, 5.654], [6.485, 4.494, 16.139], [3.81, 9.864, 6.294], [0.02, 7.114, 9.885], [7.775, 1.17, 11.33], [7.332, 2.076, 17.308], [1.478, 2.524, 14.188], [7.202, 4.192, 7.705], [10.064, 4.243, 6.316], [7.134, 6.487, 11.815], [3.48, 5.553, 11.4], [5.148, 2.332, 9.057], [7.341, 6.294, 6.106], [0.371, 0.977, 8.921], [4.111, 2.494, 11.712], [1.93, 10.395, 10.728], [2.702, 7.331, 5.782], [9.688, 4.899, 7.768], [8.979, 2.593, 8.741], [5.714, 4.137, 5.689], [1.892, 5.987, 11.423], [3.42, 3.923, 11.515], [8.366, 5.09, 9.9], [9.943, 1.676, 7.79], [4.279, 6.05, 12.684], [5.21, 1.019, 8.07], [5.835, 8.382, 13.241], [9.872, 0.836, 23.503], [1.056, 4.346, 17.866], [10.031, 0.018, 15.946], [1.122, 3.23, 21.488], [2.875, 4.647, 21.969], [1.122, 1.984, 23.075], [8.128, 7.229, 23.078], [9.889, 5.706, 18.306], [6.374, 4.648, 21.968], [8.074, 2.975, 19.386], [9.697, 1.851, 19.129], [8.123, 8.29, 19.349], [6.377, 1.821, 19.692], [2.934, 0.388, 18.236], [4.674, 9.657, 17.885], [8.134, 8.478, 21.496], [6.388, 7.127, 19.583], [1.124, 5.757, 21.688], [9.875, 9.893, 21.981], [1.126, 8.479, 21.495], [1.124, 2.97, 19.339], [9.836, 7.086, 19.75], [9.878, 8.525, 23.458], [2.874, 8.527, 23.451], [8.124, 1.982, 23.073], [2.872, 3.279, 23.444], [4.707, 6.88, 17.724], [6.275, 5.696, 18.042], [9.873, 3.278, 23.449], [4.623, 0.509, 21.685], [9.953, 9.586, 19.733], [8.062, 9.862, 17.956], [6.36, 9.63, 19.855], [2.896, 7.106, 19.472], [4.649, 8.214, 19.346], [2.834, 5.705, 17.919], [4.626, 5.761, 21.68], [8.144, 6.772, 17.824], [6.371, 3.278, 23.439], [2.81, 4.343, 19.802], [2.872, 9.895, 21.978], [6.301, 0.422, 18.236], [2.879, 6.084, 23.497], [6.418, 4.407, 19.681], [8.126, 0.505, 21.689], [9.836, 4.333, 19.856], [1.332, 9.524, 17.84], [4.577, 1.641, 17.789], [2.873, 0.839, 23.5], [8.422, 4.218, 17.706], [1.121, 0.507, 21.69], [4.621, 3.235, 21.485], [6.373, 9.896, 21.977], [1.29, 1.561, 17.781], [6.375, 6.085, 23.496], [2.904, 9.631, 19.85], [8.129, 3.229, 21.487], [8.126, 5.758, 21.685], [10.088, 0.209, 17.841], [4.548, 3.038, 19.381], [4.622, 1.984, 23.069], [4.627, 7.231, 23.075], [9.874, 6.083, 23.501], [9.875, 4.644, 21.973], [3.104, 0.486, 15.08], [1.125, 7.23, 23.08], [4.498, 4.379, 17.895], [6.376, 8.527, 23.449], [2.882, 1.819, 19.684], [4.625, 8.483, 21.493], [6.371, 0.838, 23.498], [1.129, 8.205, 19.393], [4.364, 2.849, 15.848], [9.274, 1.161, 14.217], [0.964, 6.861, 17.822], [1.414, 9.145, 15.458], [1.188, 0.064, 13.226], [5.479, 5.086, 14.233], [4.59, 9.785, 14.087], [2.282, 4.31, 14.851], [2.813, 5.935, 15.946], [0.193, 2.885, 16.093], [3.616, 7.315, 14.489], [8.626, 3.145, 15.154]]}, "structure_after_r2SCAN": {"cell_angstrom": [10.5, 10.5, 29.0], "elements": "O O O Si O O Si O O Si Si Si O O Si Si O Si O Si O Si Si Si O O Si O Si O O O Si Si O O Si O O Si O O Si O O O O O O O O O O Si O Si Si O O Si O O O O O O O O Si O O O O O O O Hf Hf Hf Hf Hf Hf O Hf O Hf O O O O Hf O Hf O O O Hf O O Hf O O O O O O Hf Hf O O O O Hf Hf O O O O O O O O O O Hf O O O O O Hf Hf Hf Hf O Hf O Hf O O O O O Hf Ag Ag O Ag O Ag Ag Ag O Ag Ag O", "tags": "100100001000001110111101111100100010100001000010111100110001100001110101211222212111111212221122221122111111212121212111212221212211222212121221111111111111", "positions_angstrom": [[3.431, 1.43, 12.748], [1.394, 6.51, 7.754], [8.62, 4.161, 5.497], [0.467, 6.679, 11.304], [8.257, 10.079, 9.036], [5.277, 7.773, 5.968], [3.845, 8.242, 6.536], [9.301, 0.424, 6.935], [5.298, 8.181, 10.553], [4.896, 7.31, 9.247], [1.675, 0.043, 9.122], [8.517, 4.153, 8.624], [9.757, 8.275, 7.668], [2.667, 0.768, 8.085], [8.389, 10.208, 10.671], [7.048, 2.569, 11.355], [5.72, 2.43, 12.278], [6.628, 7.547, 6.822], [4.149, 5.976, 9.878], [2.195, 1.128, 13.789], [4.12, 1.915, 10.234], [7.464, 3.728, 15.805], [4.367, 3.67, 6.539], [6.36, 8.027, 11.814], [9.921, 10.08, 11.193], [9.688, 5.929, 11.998], [8.222, 5.399, 11.441], [0.925, 8.1, 12.032], [2.022, 5.938, 6.371], [6.277, 7.185, 8.389], [7.576, 9.044, 11.385], [3.202, 4.806, 6.405], [3.911, 0.792, 7.074], [8.727, 9.536, 7.586], [6.521, 2.743, 9.822], [3.847, 7.892, 8.14], [0.886, 9.733, 11.757], [3.892, 2.138, 6.116], [4.679, 3.568, 8.129], [0.535, 7.675, 8.474], [0.061, 2.708, 6.665], [7.858, 3.861, 11.891], [7.195, 4.681, 6.167], [7.486, 8.92, 6.754], [1.434, 8.998, 8.718], [0.747, 5.16, 5.654], [6.288, 4.866, 15.649], [3.81, 9.864, 6.294], [-0.047, 7.114, 9.852], [7.911, 1.167, 11.344], [7.06, 2.424, 16.749], [1.323, 2.454, 13.774], [7.202, 4.192, 7.705], [10.064, 4.243, 6.316], [7.071, 6.495, 11.778], [3.41, 5.552, 11.296], [5.148, 2.332, 9.057], [7.341, 6.294, 6.106], [0.371, 0.977, 8.921], [4.161, 2.457, 11.76], [1.964, 10.38, 10.712], [2.702, 7.331, 5.782], [9.688, 4.899, 7.768], [8.979, 2.593, 8.741], [5.714, 4.137, 5.689], [1.772, 5.746, 11.197], [3.605, 3.965, 11.654], [8.343, 5.139, 9.859], [9.943, 1.676, 7.79], [3.965, 6.413, 12.498], [5.21, 1.019, 8.07], [5.813, 8.387, 13.258], [9.543, 1.173, 22.842], [0.746, 4.733, 17.272], [9.58, 0.199, 15.355], [0.794, 3.566, 20.826], [2.546, 4.983, 21.307], [0.794, 2.321, 22.414], [7.8, 7.565, 22.417], [9.589, 6.054, 17.65], [6.046, 4.984, 21.307], [7.774, 3.326, 18.746], [9.393, 2.173, 18.577], [7.784, 8.608, 18.708], [6.057, 2.164, 19.084], [2.605, 0.737, 17.38], [4.396, 9.991, 17.2], [7.805, 8.815, 20.834], [6.032, 7.489, 18.954], [0.796, 6.094, 21.027], [9.547, 10.23, 21.32], [0.797, 8.815, 20.834], [0.789, 3.301, 18.666], [9.536, 7.44, 19.087], [9.55, 8.862, 22.796], [2.545, 8.864, 22.79], [7.795, 2.318, 22.412], [2.543, 3.616, 22.782], [4.345, 7.246, 17.078], [5.919, 6.081, 17.441], [9.544, 3.614, 22.787], [4.294, 0.845, 21.023], [9.607, 9.935, 19.092], [7.722, 10.181, 17.344], [6.011, 9.969, 19.214], [2.529, 7.442, 18.832], [4.28, 8.59, 18.69], [2.506, 6.005, 17.324], [4.297, 6.098, 21.019], [7.807, 7.081, 17.206], [6.043, 3.615, 22.778], [2.502, 4.68, 19.155], [2.543, 10.232, 21.316], [5.982, 0.771, 17.624], [2.55, 6.421, 22.835], [6.143, 4.756, 19.023], [7.797, 0.842, 21.028], [9.5, 4.694, 19.217], [0.954, 9.91, 17.219], [4.32, 2.005, 17.118], [2.545, 1.175, 22.838], [8.306, 4.478, 17.028], [0.793, 0.843, 21.029], [4.292, 3.571, 20.824], [6.045, 10.232, 21.315], [0.894, 1.939, 17.053], [6.047, 6.421, 22.834], [2.599, 9.984, 19.133], [7.801, 3.566, 20.826], [7.798, 6.094, 21.023], [9.723, 0.554, 17.258], [4.227, 3.348, 18.73], [4.294, 2.321, 22.408], [4.298, 7.568, 22.413], [9.546, 6.42, 22.839], [9.547, 4.981, 21.312], [2.845, 0.561, 15.165], [0.797, 7.566, 22.418], [4.198, 4.742, 17.287], [6.048, 8.863, 22.787], [2.544, 2.165, 18.895], [4.296, 8.82, 20.831], [6.043, 1.175, 22.836], [0.813, 8.574, 18.739], [4.286, 3.335, 15.232], [8.572, 1.007, 13.662], [0.617, 7.275, 17.077], [0.362, 8.791, 15.131], [1.289, -0.133, 13.186], [5.228, 5.68, 13.999], [4.498, 9.658, 14.323], [1.917, 4.332, 14.384], [2.428, 6.045, 15.344], [-0.321, 2.821, 15.276], [2.642, 7.639, 13.905], [8.218, 3.34, 14.486]]}, "run_times": ["melt and quench of 2 cells with the learned potential PET-MAD, 64 runs (156 atoms): 2,082 to 5,046 s each on 4 vCPUs (AMD EPYC, Intel Xeon).", "r²SCAN relaxation, 124 runs (156 atoms): 103 to 966 s each on 16 vCPUs (AMD EPYC, Intel Xeon).", "HSE06 single point, 4 runs (156 atoms): 426 to 676 s each on 16 vCPUs (AMD EPYC, Intel Xeon)."]}